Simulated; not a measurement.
{"formula": "VSb", "space_group": "Pnma", "property": "electric field gradients and quadrupole couplings", "method": {"name": "r²SCAN", "program": "dft", "known_error": "In our tests on 74 crystals, none a known magnet or with a U, 83 quadrupole couplings lay typically 10% from the measured ones, but small ones can be far off, and in four salts with nearly degenerate d orbitals Fe's Mössbauer splittings were mostly 1.6 to 3 times too large."}, "notes": ["The gradients are for atoms at rest. Vzz is the tensor's principal value of largest size. A coupling is the size of eQVzz/h, for the isotope's tabulated quadrupole moment Q (Stone, IAEA, INDC(NDS)-0833, 2021).", "Spin–orbit coupling is left out, which can move the gradients at and beside Sb. In our tests it moved some heavy elements' by next to nothing, and Bi's in Bi₂Se₃ by over half.", "The gradients are those of the magnetic state, whose order, uneven filling of the orbitals or slight distortion can give a site a gradient or an asymmetry that the structure's symmetry forbids. Where it makes a site's atoms differ, the largest is given. An NQR line leaves out the hyperfine field of that order, which would split it.", "The remaining notes are on the crystal's structure and ground state.", "r²SCAN can choose the wrong magnetic order, or give one to a crystal that really has none."], "caution": "Some of these results are doubtful; see the notes after them.", "values": {"sites": {"V": {"Vzz_1e21_V_per_m2": -2.28, "asymmetry": 0.62, "isotope": "51V", "quadrupole_coupling_size_MHz": 2.86, "highest_NQR_line_MHz": 0.588}, "Sb": {"Vzz_1e21_V_per_m2": -15.9, "asymmetry": 0.9, "Vzz_axis": "at 24° to its shortest bond (to V)", "isotope": "121Sb", "quadrupole_coupling_size_MHz": 209, "highest_NQR_line_MHz": 56.1}}}, "structure": {"cell": {"a": 6.14, "b": 3.879, "c": 6.935}, "sites": [["V", "4c", 0.0034, 0.25, 0.204], ["Sb", "4c", 0.2042, 0.25, 0.5776]], "relaxed_in": "r²SCAN", "starting_structure": "a calculated one from the Open Quantum Materials Database"}, "ground_state": {"method": "r²SCAN", "program": "dft", "energy_above_hull_meV_per_atom": 10, "magnetic_order": "antiferromagnetic"}, "notes_on_the_results": {"notes": ["By Löwdin's projections, Sb's p orbital along the axis of Vzz holds 1.34 electrons, and the two across it 1.22 each on average. These counts move charge from anions to cations, so they compare only between sites with like neighbours, and to about 0.03 electron. In our tests an imbalance of under 0.2 electron followed the gradient poorly.", "Where the asymmetry is near 1, Vzz's sign and axis say little.", "The remaining notes are on the crystal's structure and ground state.", "The crystal lies 10 meV per atom above another structure of this formula, one from the Materials Project in space group Cmcm.", "In its magnetic order, a distortion strains the crystal by up to 0.6% and shifts atoms by up to 0.04 Å, which is averaged out in the structure that is given.", "Without a U, the gap in r²SCAN of a compound with moments on an open d shell can be several times too narrow."]}, "run_times": {"this_property": ["r²SCAN single point with electric field gradients (16 atoms, 120 k-points, spin-polarised): 29 s on 16 vCPUs (AMD EPYC).", "r²SCAN single point (16 atoms, 120 k-points, spin-polarised): 31 s on 16 vCPUs (AMD EPYC).", "Together these used 16 vCPU-minutes."]}}